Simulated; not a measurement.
{"formula": "Ba2LuNpO6", "space_group": "Fm-3m", "property": "Mössbauer parameters", "of": {"nucleus": "237Np"}, "method": {"name": "r²SCAN", "program": "dft", "known_error": "In our tests its isomer shifts missed 6 measured ones by 6 mm/s on average, of a range of 92."}, "notes": ["The parameters are for atoms at rest. They are calculated with harder PAW data than usual. Velocities are for the γ ray of 59.54 keV. They are calculated without the U, on the structure and in the magnetic order that r²SCAN+U gave. The coupling is eQVzz, for the ground level's tabulated quadrupole moment Q of +3886 mb (Stone, IAEA, INDC(NDS)-0833, 2021).", "The isomer shift is against NpAl₂, from the density at the nucleus by a straight line that is fitted to the measured shifts of 6 sites. So few sites, of which only one is in a metal, make the known error itself unsure. The one of Np(VI) was missed by 16 mm/s when it was left out of the fit. We haven't compared this nucleus's calculated couplings with measured ones.", "Spin–orbit coupling is left out, which can move the gradients at and beside Lu and Np. In our tests it moved some heavy elements' by next to nothing, and Bi's in Bi₂Se₃ by over half.", "The gradients are those of the magnetic state, whose order, uneven filling of the orbitals or slight distortion can give a site a gradient or an asymmetry that the structure's symmetry forbids.", "The remaining notes are on the crystal's structure and ground state.", "The ground state's moments on neptunium are the spins alone, without the orbital moments that spin–orbit coupling brings. The real moments on neptunium, and their order, may be quite different, or they may vanish.", "With spin–orbit coupling a gap in r²SCAN+U is usually too narrow, so it needn't be nearer the real one than the gap without.", "r²SCAN+U can choose the wrong magnetic order, or give one to a crystal that really has none."], "caution": "The crystal's structure or ground state is in some doubt; see the notes after the results.", "structure": {"cell": {"a": 8.647}, "sites": [["Ba", "8c", 0.25, 0.25, 0.25], ["Lu", "4a", 0, 0, 0], ["Np", "4b", 0.5, 0.5, 0.5], ["O", "24e", 0.253, 0, 0]], "relaxed_in": "r²SCAN+U (U = 1 eV on Np)", "starting_structure": "a guess, made by putting other elements into another crystal's structure, and relaxing or resizing it with learned potentials"}, "values": {"sites": {"Np": {"isomer_shift_mm_per_s": -40, "quadrupole_coupling_mm_per_s": null}}}, "ground_state": {"method": "r²SCAN+U", "program": "dft", "energy_above_hull_meV_per_atom": 0, "magnetic_order": "antiferromagnetic"}, "notes_on_the_results": {"notes": ["At Np the calculation gives a quadrupole coupling eQVzz of +14.70 mm/s, from Vzz = +7.51 along ⟨111⟩ and η = 0, with Vzz in 10²¹ V/m².", "No quadrupole coupling is given as a value, since the f shell may be partly filled, and this calculation can't be relied on for which of its orbitals are filled.", "No hyperfine field is given, since at Np it usually comes mostly from the 5f electrons' orbital moment, which needs spin–orbit coupling.", "The structure's symmetry would allow no gradient at Np, but the ordered orbitals break that symmetry.", "The remaining notes are on the crystal's structure and ground state.", "An order of the f orbitals strains the crystal by up to 0.4% and shifts atoms by up to 0.02 Å, which is averaged out in the structure that is given.", "The electrons with a U may settle in several states, and this is the lowest that a search found in this cell."]}, "run_times": {"this_property": ["r²SCAN single point (20 atoms, 32 k-points, spin-polarised): 64 s on 4 vCPUs (Intel Xeon).", "r²SCAN single point (20 atoms, 108 k-points, spin-polarised): 11 s on 16 vCPUs (AMD EPYC).", "r²SCAN single point with electric field gradients (20 atoms, 108 k-points, spin-polarised, 800 eV cutoff): 44 s on 16 vCPUs (Intel Xeon).", "Together these used 19 vCPU-minutes."]}}